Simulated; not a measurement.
{"formula": "MnAl2O4", "space_group": "Fd-3m", "property": "the elastic constants, and the bulk, shear and Young's moduli, in a hybrid", "method": {"name": "small strains in a hybrid, starting from the crystal as relaxed in r²SCANh", "program": "dft", "run_in": "r²SCANh", "as_run": ["The DFT code strained the relaxed crystal in r²SCANh. Its stresses aren't corrected for its coarse k-mesh, since r²SCAN may not hold this insulator's state."], "in_general": "The crystal is strained slightly along each independent direction, in the hybrid that relaxed it and its own magnetic order. Each cell's atoms are relaxed on a coarse k-mesh, and r²SCAN's change of stress on a fine one corrects for that, except in a magnetic or correlated insulator, or where a strain nearly closes r²SCAN's gap. The moduli are Hill's means at 0 K. The DFT code relaxes the crystal and each strained cell's atoms, and gives the stresses. Our own scripts combine them and fit the constants."}, "notes": ["The DFT code strained the relaxed crystal in r²SCANh. Its stresses aren't corrected for its coarse k-mesh, since r²SCAN may not hold this insulator's state."], "structure": {"origin_choice": 2, "cell": {"a": 8.174}, "sites": [["Mn", "8a", 0.125, 0.125, 0.125], ["Al", "16d", 0.5, 0.5, 0.5], ["O", "32e", 0.2664, 0.2664, 0.2664]], "relaxed_in": "r²SCANh", "starting_structure": "a calculated one from the Materials Project"}, "values": {"bulk_modulus_in_GPa": 207, "shear_modulus_in_GPa": 85, "Young's_modulus_in_GPa": 225}, "notes_on_the_results": {"notes": ["Elastic constants in GPa (atoms relaxed under strains of about 1%): C₁₁ = 283, C₁₂ = 168, C₄₄ = 112.", "A polycrystal, by Hill's mean: bulk modulus 207 GPa, shear modulus 85.4 GPa, Young's modulus 225 GPa, Poisson's ratio 0.32."]}, "run_times": {"this_calculation": ["r²SCANh relaxation in a fixed cell for the elastic constants, 3 runs (14 atoms, 3×3×3 k-mesh, spin-polarised): from 37 s (1 step) to 4.3 min (7 steps) on 16 vCPUs (Intel Xeon), summing to 9.0 min."]}}